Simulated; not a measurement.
{"formula": "SrPt3Al5", "space_group": "Cmcm", "property": "Bader charges", "method": {"name": "r²SCAN, with Bader's analysis of the density", "program": "our DFT code", "known_error": "In our tests on over 100 crystals, our DFT code's and VASP's mean charges of an element differed by 0.01 e in the median, and by about 0.3 e at most, in perchlorates, where our DFT code's match a calculation with all the electrons."}, "notes": ["Sites are numbered by element in the order of the structure's list, and are given only where an element's atoms differ by 0.05 e or more.", "A Bader charge is not an oxidation state: in a salt it's usually smaller, and in an alloy it also counts how the atoms share the space.", "Our own script averages the atoms' charges, and gives any maximum of the density on a bond between two like atoms of a non-metal or metalloid to those atoms.", "Electrons between the atoms, as in an electride, count as an atom's unless the density has a maximum there.", "The values leave out spin–orbit coupling."], "caution": "The crystal's structure or ground state is in some doubt; see the notes after the results.", "structure": {"cell": {"a": 4.117, "b": 12.863, "c": 12.734}, "sites": [["Sr", "4c", 0, 0.1616, 0.25], ["Pt", "4c", 0, 0.8822, 0.25], ["Pt", "8f", 0, 0.3893, 0.5386], ["Al", "4a", 0, 0, 0], ["Al", "8f", 0, 0.2003, 0.563], ["Al", "8f", 0, 0.4424, 0.1488]], "relaxed_in": "r²SCAN", "starting_structure": "a calculated one from the Alexandria database"}, "values": {"mean_charges_e": {"Sr": 1.47, "Pt": -3.59, "Al": 1.86}, "charges_of_unlike_sites_e": {"Pt1": -3.48, "Pt2": -3.65, "Al1": 1.9, "Al2": 1.86, "Al3": 1.84}, "mean_basin_volumes_Å3": {"Sr": 19.6, "Pt": 37.1, "Al": 7.5}}, "ground_state": {"method": "r²SCAN", "program": "our DFT code", "energy_above_hull_meV_per_atom": 36, "magnetic_order": "none"}, "notes_on_the_results": {"notes": ["The remaining notes are on the crystal's structure and ground state.", "The crystal lies 36 meV per atom above another structure of this formula, one built by analogy with a form of CePt₃Al₅, in space group Pnma."]}, "run_times": {"this_property": ["Our DFT code, r²SCAN single point with Bader charges (18 atoms, 288 k-points): 24 s on 16 vCPUs (AMD EPYC)."]}}